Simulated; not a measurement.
{"formula": "LaTaSe3", "space_group": "C2/m", "property": "electric field gradients and quadrupole couplings", "method": {"name": "r²SCAN", "program": "dft", "known_error": "In our tests on 74 crystals, 83 quadrupole couplings of various elements lay typically 10% from the measured ones, and within 25% four times in five, though small ones can be far off."}, "notes": ["The gradients are for atoms at rest. Vzz is the tensor's principal value of largest size. A coupling is the size of eQVzz/h, for the isotope's tabulated quadrupole moment Q (Stone, IAEA, INDC(NDS)-0833, 2021). A site's number counts its element's sites in the structure's order.", "Spin–orbit coupling is left out, which can move the gradients at and beside Ta. In our tests it moved some heavy elements' by next to nothing, and Bi's in Bi₂Se₃ by over half."], "caution": "Some of these results are doubtful; see the notes after them.", "structure": {"cell": {"a": 15.09, "b": 3.819, "c": 8.493, "beta": 93.66}, "sites": [["La", "4i", 0.1031, 0, 0.396], ["Ta", "4i", 0.2933, 0, 0.1167], ["Se", "4i", 0.1252, 0, 0.0245], ["Se", "4i", 0.2484, 0, 0.6747], ["Se", "4i", 0.4437, 0, 0.3266]], "relaxed_in": "r²SCAN", "starting_structure": "a calculated one from the Alexandria database"}, "values": {"sites": {"La": {"Vzz_1e21_V_per_m2": -3.58, "asymmetry": 0.28, "Vzz_axis": "at 40° to its shortest bond (to Se)", "isotope": "139La", "quadrupole_coupling_size_MHz": 17.8, "highest_NQR_line_MHz": 3.79}, "Ta": {"Vzz_1e21_V_per_m2": -15.8, "asymmetry": 0.68, "isotope": "181Ta", "quadrupole_coupling_size_MHz": 1213, "highest_NQR_line_MHz": 247}, "Se1": {"Vzz_1e21_V_per_m2": 2.78, "asymmetry": 0.29}, "Se2": {"Vzz_1e21_V_per_m2": -11.5, "asymmetry": 0.18}, "Se3": {"Vzz_1e21_V_per_m2": 5.2, "asymmetry": 0.8}}}, "ground_state": {"method": "r²SCAN", "program": "dft", "energy_above_hull_meV_per_atom": 88, "magnetic_order": "none"}, "notes_on_the_results": {"notes": ["At Ta, Se1, Se2 and Se3, a coarser mesh of k-points may change the gradient by up to a quarter, or by 0.04 × 10²¹ V/m² where it is small.", "Where the asymmetry is near 1, Vzz's sign and axis say little."]}, "run_times": {"this_property": ["r²SCAN single point with electric field gradients, 2 runs (10 atoms): 28 s (864 k-points) and 71 s (1,764 k-points) on 16 vCPUs (AMD EPYC)."]}}